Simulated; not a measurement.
{"formula": "Eu2(C4O4)2(C2O4)·4H2O", "space_group": "P2_1/c", "property": "Bader charges", "method": {"name": "r²SCAN+rVV10, with Bader's analysis of the density", "program": "our DFT code", "known_error": "In our tests on over 100 crystals, our DFT code's and VASP's mean charges of an element differed by 0.01 e in the median, and by about 0.3 e at most, in perchlorates, where our DFT code's match a calculation with all the electrons."}, "notes": ["Sites are numbered by element in the order of the structure's list, and are given only where an element's atoms differ by 0.05 e or more.", "A Bader charge is not an oxidation state: in a salt it's usually smaller, and in an alloy it also counts how the atoms share the space.", "Our own script averages the atoms' charges, and gives any maximum of the density on a bond between two like atoms of a non-metal or metalloid to those atoms.", "The remaining notes are on the crystal's structure and ground state.", "r²SCAN puts Eu's filled 4f levels too high, which narrows the gap of a compound of divalent Eu or closes it, and its volume can be 5% too small. It also binds trivalent Eu too weakly, by about 0.6 eV for each Eu atom beyond its usual error, in our test against measurement.", "Beside the open 4f shell of trivalent Ce, Eu or Yb, the gap in r²SCAN+rVV10 usually opens at the 4f levels, and was 4 to 8 times too narrow in our tests on five oxides.", "r²SCAN+rVV10 can choose the wrong magnetic order, or give one to a crystal that really has none."], "caution": "The crystal's structure or ground state is in some doubt; see the notes after the results.", "structure": {"cell": {"a": 9.633, "b": 9.622, "c": 9.932, "beta": 119.43}, "sites": [["Eu", "4e", 0.2327, 0.0579, 0.3681], ["H", "4e", -0.0171, 0.1292, 0.0436], ["H", "4e", 0.043, 0.7344, 0.3545], ["H", "4e", 0.1617, 0.1225, 0.8593], ["H", "4e", 0.2409, 0.1723, 0.0351], ["C", "4e", 0.0694, 0.0162, 0.5827], ["C", "4e", 0.2922, 0.6464, 0.6502], ["C", "4e", 0.3279, 0.7474, 0.0656], ["C", "4e", 0.4509, 0.6588, 0.7815], ["C", "4e", 0.4919, 0.7351, 0.2003], ["O", "4e", 0.0351, 0.0106, 0.6901], ["O", "4e", 0.0409, 0.1823, 0.1399], ["O", "4e", 0.1755, 0.5732, 0.63], ["O", "4e", 0.2022, 0.0443, 0.5971], ["O", "4e", 0.2054, 0.2018, 0.9296], ["O", "4e", 0.2486, 0.6907, 0.9371], ["O", "4e", 0.3874, 0.1642, 0.263], ["O", "4e", 0.4875, 0.1011, 0.5902]], "relaxed_in": "r²SCAN+rVV10", "starting_structure": "a measured one from the Crystallography Open Database"}, "values": {"mean_charges_e": {"Eu": 2.18, "H": 0.63, "C": 1.07, "O": -1.26}, "charges_of_unlike_sites_e": {"C1": 1.75, "C2": 0.84, "C3": 0.91, "C4": 0.91, "C5": 0.93}, "mean_basin_volumes_Å3": {"Eu": 14.8, "H": 1.9, "C": 7.4, "O": 15.9}}, "ground_state": {"method": "r²SCAN+rVV10", "program": "our DFT code", "energy_above_hull_meV_per_atom": 170, "magnetic_order": "ferromagnetic", "kind_of_order_is_decided_in_this_method": false}, "notes_on_the_results": {"notes": ["The basins leave out 7% of the cell, where the density is under 0.001 electrons per bohr³.", "The remaining notes are on the crystal's structure and ground state.", "Its Eu has a moment of about 6 μB, which marks it as trivalent, or nearly so. The real trivalent ion has no moment in its ground state, since its orbital moment, which is left out here, cancels its spin. r²SCAN+rVV10 also puts its one empty majority-spin 4f level at or just above the Fermi level, which closes any real gap or makes it far too narrow.", "The magnetic order is undecided, since the lowest states are too close to rank with confidence."]}, "run_times": {"this_property": ["Our DFT code, r²SCAN+rVV10 single point with Bader charges (72 atoms, 64 k-points, spin-polarised): 8.6 min on 16 vCPUs (AMD EPYC)."]}}